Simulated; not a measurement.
{"formula": "YCo2Ge2", "space_group": "I4/mmm", "property": "orbital make-up of the electronic states", "method": {"name": "r²SCAN, with Löwdin's projections of the states", "program": "our DFT code", "known_error": "In our tests on 61 crystals, our DFT code and VASP agreed within 0.05 eV on a centre and 1 point on a share nine times in ten, but another choice of orbitals often changes a share by 10 to 60% of itself, and typically moves a centre by 0.1 eV, or by 0.3 for an early metal's d and 0.7 for a metal's p."}, "notes": ["Our DFT code projects the states on free atoms' orbitals, made orthogonal by Löwdin's method, and our own script averages over energy, so counts and shares are approximate.", "A shell's centre is the mean energy of the middle 80% of its filled states, over all its element's atoms, and its marks are the means around their 10% and 90% points. Its count includes its share of the bonds, so a formally empty shell has one too.", "Energies are from the Fermi level, and states are counted down to −12 eV, or −17 for Y 4d, Ge 4s and Ge 4p. A shell may have gaps between its marks, so its centre is a mean and needn't be a level. Weight in a distant band can pull a mark far out, and the centre too.", "Densities of states are of both spins, and are converged to about 5%, except beside narrow peaks and in dips. Those at the Fermi level are averaged over about 0.1 eV, so beside a steep edge they take in its tail.", "The rest of the states lies in shells that aren't named, such as most elements' outer s, or in no orbital, as between the atoms. Most metals' empty p shells aren't projected on, so their neighbours' counts and shares take in part of that weight.", "The d shell of Y is wide enough to take in part of the neighbours' states, so its weight in the filled states and at the Fermi level can be too high.", "The remaining notes are on the crystal's structure and ground state.", "r²SCAN can give a metal moments that are too large, or that the real one lacks, and can choose the wrong order."], "caution": "The crystal's structure or ground state is in some doubt; see the notes after the results.", "values": {"filled_shells": {"Y 4d": {"electrons_per_atom": 2.1, "centre_eV": -2.8, "lower_mark_eV": -8.4, "upper_mark_eV": -0.4}, "Co 3d": {"electrons_per_atom": 8.0, "centre_eV": -1.92, "lower_mark_eV": -3.7, "upper_mark_eV": -0.7}, "Ge 4s": {"electrons_per_atom": 1.4, "centre_eV": -9.43, "lower_mark_eV": -11.0, "upper_mark_eV": -5.4}, "Ge 4p": {"electrons_per_atom": 3.1, "centre_eV": -3.6, "lower_mark_eV": -6.2, "upper_mark_eV": -1.5}}, "states_at_the_fermi_level_per_eV_per_atom": 0.48, "mean_states_per_eV_per_atom_in_ranges_from_the_fermi_level": {"−1.5 to 0 eV": 1.13, "−0.3 to 0 eV": 0.55, "0 to 0.3 eV": 0.47, "0 to 1.5 eV": 0.53}, "shares_at_the_fermi_level_percent": {"Co 3d": 55, "Y 4d": 20, "Ge 4p": 16, "Ge 4s": 2, "the rest": 6}, "states_at_the_fermi_level_per_eV_per_atom_of_its_element": {"Y 4d": 0.49, "Co 3d": 0.67, "Ge 4s": 0.025, "Ge 4p": 0.19}}, "structure": {"cell": {"a": 4.003, "c": 9.854}, "sites": [["Y", "2a", 0, 0, 0], ["Co", "4d", 0, 0.5, 0.25], ["Ge", "4e", 0, 0, 0.3693]], "relaxed_in": "r²SCAN", "starting_structure": "a calculated one from the Materials Project"}, "ground_state": {"method": "r²SCAN", "program": "our DFT code", "energy_above_hull_meV_per_atom": 0, "magnetic_order": "antiferromagnetic"}, "notes_on_the_results": {"notes": ["Within 1.5 eV of the Fermi level the density of states, per eV and atom and averaged over about 0.1 eV, is highest (1.81) at −1.30 eV. It stays above half of that from −1.88 to −0.73 eV. Within 1.5 eV of the Fermi level it is lowest (0.36) at the upper end of that range.", "The remaining notes are on the crystal's structure and ground state.", "In its magnetic order, a distortion strains the crystal by up to 1.1%, which is averaged out in the structure that is given."]}, "run_times": {"this_property": ["Our DFT code, r²SCAN single point with density of states (10 atoms, 294 k-points, 2,352-point k-mesh for the density of states, spin-polarised): 80 s on 16 vCPUs (Intel Xeon)."]}}